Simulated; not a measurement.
{"formula": "CrHfTaO6", "space_group": "P4_2nm", "property": "lattice thermal conductivity", "of": {"temperature_K": 300}, "method": {"name": "the phonons' Boltzmann equation with three-phonon, four-phonon and isotope scattering but none by spins, and wave-like tunnelling between branches, on forces from r²SCAN+U", "program": "The DFT code, phono3py 4.13 and FourPhonon 1.3, with our own scripts for the force constants", "known_error": "In our test of r²SCAN near 300 K on 44 crystals that are bonded in three dimensions, it lay typically 13% above single crystals' measured values and 50% above polycrystals', and one in ten was off by a factor of 2. None of those was a metal or a magnet, or held hydrogen."}, "notes": ["The conductivity is a mean over directions, for the perfect lattice as it is at 0 K, whether or not that survives to this temperature.", "The force constants were fitted to the forces in 40 randomly displaced supercells, with Born charges found by perturbation theory with PBEsol+U, on the crystal as relaxed in that, with a U of 2.8 eV on Cr.", "The strongest bonds set the cubic forces' share, which says little of a loosely held atom.", "The carriers' medians are weighted by the heat that each mode carries, and that of the free path needn't be the product of the other two. These medians follow whichever modes still carry the heat, so more scattering can raise them.", "Branches are counted from the lowest at each wavevector.", "The phonons' mesh has 405 wavevectors, and a listed mode's share of the heat is that of all its equivalent wavevectors together. The modes nearest Γ also stand for the longer waves that the mesh misses, so their shares, and those of the lowest frequencies, depend on the mesh.", "Tunnelling between branches is in the conductivity, and is left out of the shares of the heat and of the medians.", "The crystal is taken as perfectly ordered, and any mixing of its elements on one kind of site, as in a solid solution, would usually lower the conductivity, and greatly if their masses differ widely.", "The heat capacity and the diffusivity too are the vibrations' alone.", "Wavevectors q are in the reciprocal axes of the conventional cell.", "The values leave out spin–orbit coupling.", "The remaining notes are on the crystal's structure and ground state.", "In our tests on oxides, the gap in r²SCAN with a U missed measured ones by 0.5 eV on average, and was about as often too wide as too narrow.", "r²SCAN+U can choose the wrong magnetic order, or give one to a crystal that really has none."], "structure": {"cell": {"a": 4.713, "c": 9.266}, "sites": [["Cr", "2a", 0, 0, 0], ["Hf", "2a", 0, 0, 0.3308], ["Ta", "2a", 0, 0, 0.6659], ["O", "4c", 0.189, 0.189, 0.8325], ["O", "4c", 0.1984, 0.1984, 0.5078], ["O", "4c", 0.2003, 0.2003, 0.162]], "relaxed_in": "r²SCAN+U (U = 1 eV on Cr)", "starting_structure": "a calculated one from the Alexandria database"}, "values": {"conductivity_W_per_m_K": 12, "conductivity_by_axis_W_per_m_K": {"a": 11, "b": 11, "c": 12}, "isotopically_pure_conductivity_W_per_m_K": 12, "conductivity_in_100_nm_grains_W_per_m_K": 6.4, "conductivity_by_axis_within_one_100_nm_grain_W_per_m_K": {"a": 6.6, "b": 6.6, "c": 6.0}, "frequency_below_which_heat_is_carried_in_100_nm_grains_cm-1": {"50%": 91, "90%": 255}, "percent_of_heat_by_the_lowest_three_branches_in_100_nm_grains": 41, "lattice_thermal_diffusivity_mm2_per_s": 4.3, "isochoric_heat_capacity_MJ_per_m3_K": 2.71, "heat_carriers": {"median_free_path_nm": 70, "median_speed_km_per_s": 3.2, "median_lifetime_ps": 18, "percent_of_heat_capacity_that_carries_half_the_heat": 0.58}, "frequency_below_which_heat_is_carried_cm-1": {"50%": 70, "90%": 188}, "percent_of_heat_by_frequency_cm-1": {"0 to 50": 32, "50 to 100": 41, "100 to 150": 13, "150 to 200": 5, "200 to 250": 3, "250 to 300": 2, "over 300": 4}, "percent_of_heat_by_branch": {"1": 24, "2": 16, "3": 19, "4": 5, "5": 16, "6": 3, "7 to 54": 17}, "modes_that_carry_the_most_heat": [{"branch": 3, "at": "q = (0, 0, 1/5)", "equivalent_wavevectors": 2, "frequency_cm-1": 54, "speed_km_per_s": 7.3, "lifetime_ps": 84, "percent_of_heat": 6.7}, {"branch": 1, "at": "q = (1/9, 0, 0)", "equivalent_wavevectors": 4, "frequency_cm-1": 28, "speed_km_per_s": 3.4, "lifetime_ps": 160, "percent_of_heat": 6.5}, {"branch": 5, "at": "q = (1/9, 0, 1/5)", "equivalent_wavevectors": 8, "frequency_cm-1": 71, "speed_km_per_s": 6.3, "lifetime_ps": 28, "percent_of_heat": 6.1}, {"branch": 3, "at": "q = (1/9, 0, 0)", "equivalent_wavevectors": 4, "frequency_cm-1": 46, "speed_km_per_s": 5.7, "lifetime_ps": 43, "percent_of_heat": 4.7}, {"branch": 1, "at": "q = (1/9, 0, 1/5)", "equivalent_wavevectors": 8, "frequency_cm-1": 37, "speed_km_per_s": 3.2, "lifetime_ps": 61, "percent_of_heat": 3.5}, {"branch": 1, "at": "q = (0, 0, 1/5)", "equivalent_wavevectors": 2, "frequency_cm-1": 26, "speed_km_per_s": 3.3, "lifetime_ps": 160, "percent_of_heat": 2.6}, {"branch": 2, "at": "q = (0, 0, 1/5)", "equivalent_wavevectors": 2, "frequency_cm-1": 26, "speed_km_per_s": 3.3, "lifetime_ps": 160, "percent_of_heat": 2.6}, {"branch": 2, "at": "q = (1/9, 1/9, 0)", "equivalent_wavevectors": 4, "frequency_cm-1": 39, "speed_km_per_s": 3.1, "lifetime_ps": 92, "percent_of_heat": 2.5}], "heat_capacity_weighted_anharmonic_linewidth_percent_of_frequency": 1.6, "cubic_forces_at_classical_thermal_displacements_percent_of_harmonic": 14, "four_phonon_percent_of_heat_carrying_phonons_scattering": 6, "tunnelling_percent_of_conductivity": 4}, "ground_state": {"method": "r²SCAN+U", "program": "dft", "energy_above_hull_meV_per_atom": 23, "magnetic_order": "antiferromagnetic"}, "notes_on_the_results": {"notes": ["The forces are those of the antiferromagnetic state that was calculated, at 0 K. Its spins then have less symmetry than the crystal, so the fit averages the force constants over their domains, and misses the harmonic forces by 1.1%. Heat that the spins carry is left out, and so is their scattering of phonons. That scattering would lower the lattice's part, above all where the spins are disordered. In our test at 300 K, MnF₂, MnO and MnTe, and NiO and Fe₂O₃ with a U, came out at 0.7 to 1.4 times their measured conductivities, but Cr₂O₃ at 3.4 times.", "The conductivity would be 6% higher without four-phonon scattering, and unchanged in the relaxation-time approximation.", "Our own correction for the longest sound waves, which phono3py's mesh samples poorly, gives 17% of the conductivity.", "The grains' walls are taken to scatter every phonon. The conductivity in grains includes 0.44 W/(m K) of tunnelling, which was calculated again with the walls' scattering added to the modes' widths. The values by axis within one grain include tunnelling.", "Tunnelling isn't calculated again for the mean values without four-phonon scattering and with one isotope of each element, but is held at 0.44 W/(m K).", "By the fitted force constants, the lowest optical mode at Γ is 61 cm⁻¹, moving the atoms mostly perpendicular to c, with 55% of its kinetic energy on Hf and 43% on Ta; and the lowest mode of the waves that double the cell, at Z, is 49 cm⁻¹, moving the atoms mostly perpendicular to c, with 53% of its kinetic energy on Hf and 36% on Ta. A mode can be low because its atoms are heavy, so these shares needn't show which atom is held most loosely.", "A separate calculation of its harmonic spectrum, by frozen waves, found no imaginary mode at its own wavevectors."]}, "run_times": {"this_property": ["Drawing of randomly displaced supercells: 3 s on 4 vCPUs (Intel Xeon).", "r²SCAN+U single point, 44 runs (spin-polarised): from 26 s (108 atoms, 3 k-points) to 2.2 min (180 atoms, 4 k-points) on 16 vCPUs (AMD EPYC), summing to 41 min.", "PBEsol+U single point (36 atoms, 24 k-points, spin-polarised): 34 s on 4 vCPUs (AMD EPYC).", "PBEsol+U single point (36 atoms, 90 k-points, spin-polarised): 43 s on 16 vCPUs (AMD EPYC).", "PBEsol+U relaxation (36 atoms, 24 k-points, spin-polarised, 6 steps): 27 s on 16 vCPUs (AMD EPYC).", "PBEsol+U single point with band energies, 3 runs (36 atoms, 90 k-points, spin-polarised): from 53 s (bands at 39 k-points) to 96 s (bands at 67 k-points) on 16 vCPUs (AMD EPYC), summing to 3.5 min.", "PBEsol+U DFPT permittivity and Born charges with their ground state (36 atoms, 32 k-points, further k-points of its own for the field's response, spin-polarised): 71 s on 16 vCPUs (AMD EPYC).", "phono3py and FourPhonon, phonon Boltzmann transport with three-phonon scattering and randomly sampled four-phonon processes, after a fit of force constants to given forces (18 atoms, 405 three-phonon q-points): 3.4 min on 16 vCPUs (AMD EPYC).", "Together these used 14 vCPU-hours."]}}